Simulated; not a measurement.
{"formula": "Ba2Mg4InGa3", "space_group": "P-4m2", "property": "orbital make-up of the electronic states", "method": {"name": "r²SCAN, with Löwdin's projections of the states", "program": "our DFT code", "known_error": "In our tests on 61 crystals, our DFT code and VASP agreed within 0.05 eV on a centre and 1 point on a share nine times in ten, but another choice of orbitals often changes a share by 10 to 60% of itself, and typically moves a centre by 0.1 eV, or by 0.3 for an early metal's d and 0.7 for a metal's p."}, "notes": ["Our DFT code projects the states on free atoms' orbitals, made orthogonal by Löwdin's method, and our own script averages over energy, so counts and shares are approximate.", "A shell's centre is the mean energy of the middle 80% of its filled states, over all its element's atoms, and its marks are the means around their 10% and 90% points. Its count includes its share of the bonds, so a formally empty shell has one too.", "Energies are from the Fermi level, and states are counted down to −17 eV. A shell may have gaps between its marks, so its centre is a mean and needn't be a level. Weight in a distant band can pull a mark far out, and the centre too.", "Densities of states are of both spins, and are converged to about 5%, except beside narrow peaks and in dips. Those at the Fermi level are averaged over about 0.1 eV, so beside a steep edge they take in its tail.", "The rest of the states lies in shells that aren't named, such as most elements' outer s, or in no orbital, as between the atoms. Most metals' empty p shells aren't projected on, so their neighbours' counts and shares take in part of that weight.", "The empty d shell of Ba is projected on for the shares, and not for the counts.", "The d shell of Ba is wide enough to take in part of the neighbours' states, so its weight at the Fermi level can be too high.", "These states are calculated without spin–orbit coupling, which would split Ba 5p and In 5p."], "values": {"filled_shells": {"Ba 5p": {"electrons_per_atom": 6.0, "centre_eV": -13.57, "lower_mark_eV": -13.6, "upper_mark_eV": -13.4}, "In 5s": {"electrons_per_atom": 1.5, "centre_eV": -5.2, "lower_mark_eV": -7.4, "upper_mark_eV": -2.0}, "In 5p": {"electrons_per_atom": 2.8, "centre_eV": -1.8, "lower_mark_eV": -5.8, "upper_mark_eV": -0.3}, "Ga 4s": {"electrons_per_atom": 1.6, "centre_eV": -5.79, "lower_mark_eV": -7.1, "upper_mark_eV": -2.4}, "Ga 4p": {"electrons_per_atom": 3.3, "centre_eV": -1.37, "lower_mark_eV": -3.8, "upper_mark_eV": -0.2}}, "states_at_the_fermi_level_per_eV_per_atom": 0.55, "mean_states_per_eV_per_atom_in_ranges_from_the_fermi_level": {"−1.5 to 0 eV": 0.62, "−0.3 to 0 eV": 0.68, "0 to 0.3 eV": 0.48, "0 to 1.5 eV": 0.3}, "shares_at_the_fermi_level_percent": {"Ga 4p": 51, "Ba 5d": 27, "In 5p": 11, "Ga 4s": 2, "In 5s": 1, "the rest": 8}, "states_at_the_fermi_level_per_eV_per_atom_of_its_element": {"Ba 5d": 0.75, "In 5s": 0.053, "In 5p": 0.58, "Ga 4s": 0.038, "Ga 4p": 0.93}}, "structure": {"cell": {"a": 4.773, "c": 11.823}, "sites": [["Ba", "2g", 0, 0.5, 0.2462], ["Mg", "1a", 0, 0, 0], ["Mg", "1b", 0.5, 0.5, 0], ["Mg", "2g", 0, 0.5, 0.6377], ["In", "1c", 0.5, 0.5, 0.5], ["Ga", "1d", 0, 0, 0.5], ["Ga", "2g", 0, 0.5, 0.8718]], "relaxed_in": "r²SCAN", "starting_structure": "a calculated one from the Alexandria database"}, "ground_state": {"method": "r²SCAN", "program": "our DFT code", "energy_above_hull_meV_per_atom": 71, "magnetic_order": "none"}, "notes_on_the_results": {"notes": ["Within 1.5 eV of the Fermi level the density of states, per eV and atom and averaged over about 0.1 eV, is highest (0.87) at −0.50 eV. It stays above half of that from −1.33 to +0.38 eV. Within 1.5 eV of the Fermi level it is lowest (0.074) at +1.15 eV."]}, "run_times": {"this_property": ["Our DFT code, r²SCAN single point with density of states, 2 runs (10 atoms, 192 k-points, 1,176-point k-mesh for the density of states): 32 to 39 s each on 16 vCPUs (AMD EPYC).", "Of these, the runs added for the analysis of the shells (methods run: r²SCAN) used 8.5 vCPU-minutes.", "Of these, the runs added for the analysis of the Fermi level (methods run: r²SCAN) used 10 vCPU-minutes.", "A calculation may also rest on runs that weren't added for it."]}}